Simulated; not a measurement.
{"formula": "Zr6CoAs2", "space_group": "P-62m", "property": "phonon spectrum", "method": {"name": "harmonic phonons by finite displacements in r²SCAN", "program": "The DFT code for the forces and phonopy 4.13 for the interpolation, with our own scripts for the force constants and sums", "known_error": "In our tests on crystals that r²SCAN makes metals without moments, the entropy at 298 K was typically 2% from the measured one and at worst 13% too low (13 crystals), the highest optical frequency at Γ, without any longitudinal shift, typically 4% and at worst 14% (14), and the zone's boundary wasn't tested."}, "notes": ["The force constants are from frozen waves at 6 distinct wavevectors, on a superlattice that is at least 14 Å across.", "The electrons are smeared by 0.15 eV, which weakens any anomaly that comes from the Fermi surface.", "The sums over the modes are given whether or not the crystal survives to each temperature, and leave out anharmonicity, thermal expansion and the electrons' part.", "The k-points can move a metal's low modes far: in our tests a denser mesh raised one by half in one metal, and made a large imaginary one real in another.", "An instability that the Fermi surface causes between the calculated wavevectors could be missed, as could a weak one to a uniform strain.", "The Debye temperature is that of a Debye spectrum with the same mean frequency, and can lie far from the usual one, which rests on the sound waves.", "The dispersion's lines are in the reciprocal axes of the conventional cell, and run from Γ up to the wave that doubles the primitive cell. A point with * is interpolated, which is least sure for the lowest branches, and can make a real mode imaginary.", "The remaining notes are on the crystal's structure and ground state.", "r²SCAN puts the magnetic metals Cr, Fe and Co too low in energy beside many of their compounds, so one that has been made can seem unstable, most of all where that element is among its competing phases."], "structure": {"cell": {"a": 7.508, "c": 3.568}, "sites": [["Zr", "3f", 0.4137, 0, 0], ["Zr", "3g", 0.7538, 0, 0.5], ["Co", "1a", 0, 0, 0], ["As", "2d", "1/3", "2/3", 0.5]], "relaxed_in": "r²SCAN", "starting_structure": "a calculated one from the Materials Project"}, "values": {"has_imaginary_modes": false, "highest_frequency_cm-1": 245, "optical_frequencies_at_gamma_cm-1": [122, 122, 131, 131, 134, 134, 134, 147, 152, 156, 166, 166, 187, 189, 189, 193, 203, 203, 207, 210, 210, 222, 222, 229], "frequencies_at_zone_boundary_cm-1": {"M": [76, 78, 80, 85, 116, 126, 129, 130, 134, 135, 148, 153, 154, 164, 175, 176, 187, 187, 187, 193, 200, 206, 210, 216, 220, 225, 233], "L": [88, 97, 100, 110, 123, 128, 133, 134, 141, 145, 146, 157, 157, 158, 169, 172, 178, 185, 187, 195, 197, 200, 202, 204, 208, 208, 245], "A": [90, 90, 109, 115, 126, 126, 141, 142, 142, 150, 150, 150, 157, 157, 161, 161, 171, 182, 188, 188, 197, 197, 199, 206, 214, 214, 243]}, "dispersion_cm-1": {"(ζ, 0, 0)": {"ζ = 0": [0, 0, 0, 122, 122, 131, 131, 134, 134, 134, 147, 152, 156, 166, 166, 187, 189, 189, 193, 203, 203, 207, 210, 210, 222, 222, 229], "ζ = 1/4*": [40, 44, 69, 107, 113, 118, 128, 133, 139, 141, 150, 151, 159, 171, 171, 178, 182, 191, 195, 195, 201, 206, 208, 212, 222, 223, 232], "ζ = 1/2": [76, 78, 80, 85, 116, 126, 129, 130, 134, 135, 148, 153, 154, 164, 175, 176, 187, 187, 187, 193, 200, 206, 210, 216, 220, 225, 233]}, "(ζ, ζ, 0)": {"ζ = 0": [0, 0, 0, 122, 122, 131, 131, 134, 134, 134, 147, 152, 156, 166, 166, 187, 189, 189, 193, 203, 203, 207, 210, 210, 222, 222, 229], "ζ = 1/3*": [87, 87, 91, 94, 94, 94, 140, 140, 147, 147, 147, 151, 151, 157, 173, 176, 178, 178, 190, 190, 206, 206, 211, 219, 221, 221, 234], "ζ = 1/2": [76, 78, 80, 85, 116, 126, 129, 130, 134, 135, 148, 153, 154, 164, 175, 176, 187, 187, 187, 193, 200, 206, 210, 216, 220, 225, 233]}, "(0, 0, ζ)": {"ζ = 0": [0, 0, 0, 122, 122, 131, 131, 134, 134, 134, 147, 152, 156, 166, 166, 187, 189, 189, 193, 203, 203, 207, 210, 210, 222, 222, 229], "ζ = 1/4": [78, 78, 105, 106, 106, 128, 129, 137, 137, 142, 142, 151, 151, 163, 170, 182, 191, 191, 196, 197, 197, 203, 206, 206, 222, 222, 242], "ζ = 1/2": [90, 90, 109, 115, 126, 126, 141, 142, 142, 150, 150, 150, 157, 157, 161, 161, 171, 182, 188, 188, 197, 197, 199, 206, 214, 214, 243]}}, "density_of_states": {"bin_width_cm-1": 20, "percent_of_modes": [0, 0, 1, 3, 8, 6, 13, 17, 12, 17, 16, 4, 2]}, "mean_frequency_cm-1": 161, "mean_frequency_by_element_cm-1": {"Zr": 158, "Co": 162, "As": 171}, "debye_temperature_of_the_mean_frequency_K": 309, "widest_gap_cm-1": 0, "zero_point_energy_meV_per_atom": 30.0, "vibrational_free_energy_meV_per_atom": {"50 K": 30, "100 K": 26, "200 K": 8, "298 K": -21, "600 K": -153, "1000 K": -389}, "vibrational_entropy_J_per_K_mol_atoms": {"50 K": 2.4, "100 K": 10.2, "200 K": 23.8, "298 K": 33.0, "600 K": 49.9, "1000 K": 62.6}, "isochoric_heat_capacity_J_per_K_mol_atoms": {"50 K": 6.3, "100 K": 16.2, "200 K": 22.2, "298 K": 23.6, "600 K": 24.6, "1000 K": 24.8}, "isochoric_specific_heat_at_298_K_J_per_g_K": 0.281, "mean_on_site_force_constant_N_per_m": {"Zr": 144, "Co": 98, "As": 136}, "rms_displacement_along_one_axis_at_298_K_Å": {"Zr": 0.069, "Co": 0.084, "As": 0.069}, "rms_displacement_along_one_axis_at_0_K_Å": {"Zr": 0.036, "Co": 0.044, "As": 0.038}, "rms_displacement_by_axis_at_298_K_Å": {"Zr": {"c": 0.076, "perpendicular to c": 0.065}, "Co": {"c": 0.082, "perpendicular to c": 0.084}, "As": {"c": 0.069, "perpendicular to c": 0.069}}}, "ground_state": {"method": "r²SCAN", "program": "dft", "energy_above_hull_meV_per_atom": 11, "magnetic_order": "none"}, "notes_on_the_results": {"notes": ["The zone's boundary is listed only where a wave doubles the cell. The softest mode there has 70% of its kinetic energy on Zr, 19% on Co and 11% on As, and moves the atoms mostly perpendicular to c. Co moves furthest.", "The spectrum has no gap wider than 6 cm⁻¹."]}, "run_times": {"this_property": ["r²SCAN single point (9 atoms, 768 k-points): 38 s on 4 vCPUs (AMD EPYC).", "r²SCAN single point, 39 runs: from 40 s (9 atoms, 768 k-points) to 5.3 min (36 atoms, 192 k-points) on 16 vCPUs (AMD EPYC), summing to 76 min.", "phonopy, phonon spectrum and thermal properties from given force constants (9 atoms): 2 s on 4 vCPUs (AMD EPYC).", "phonopy, phonon density of states from given force constants (9 atoms): 2 s on 4 vCPUs (AMD EPYC).", "phonopy, phonon dispersion from given force constants (9 atoms): 2 s on 4 vCPUs (AMD EPYC).", "Together these used 20 vCPU-hours."]}}